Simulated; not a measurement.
{"formula": "CsReBrCl3", "space_group": "Ama2", "property": "band gap", "method": {"name": "HSE06, without phonons or spin–orbit coupling, but for the values that name the coupling", "program": "dft", "known_error": "We have no test on such crystals, and in our tests on other compounds of early transition metals HSE06 was usually wider than the measured gap, mostly an edge of absorption, by 0.4 to 1.0 eV."}, "notes": ["The change that spin–orbit coupling makes to the gap is from HSE06 made self-consistent with it.", "Coordinates of k are in the reciprocal axes of the conventional cell."], "values": {"band_gap_eV": 1.84, "gap_type": "indirect", "valence_top_at": "Γ", "conduction_bottom_at": "zone-boundary point k = (0, 1, 0)", "least_direct_gap_eV": 1.87, "least_direct_gap_at": "Γ", "band_gap_with_spin_orbit_eV": 1.78, "gap_type_with_spin_orbit": "direct, or nearly so", "least_direct_gap_with_spin_orbit_eV": 1.78}, "structure": {"cell": {"a": 10.782, "b": 14.171, "c": 14.029}, "sites": [["Cs", "4a", 0, 0, 0], ["Cs", "4b", 0.25, 0.0974, 0.3905], ["Cs", "4b", 0.25, 0.3201, 0.1132], ["Re", "4b", 0.25, 0.1418, 0.7741], ["Re", "8c", 0.1366, 0.283, 0.7266], ["Br", "4b", 0.25, 0.4336, 0.6772], ["Br", "8c", 0.013, 0.1371, 0.7762], ["Cl", "4b", 0.25, 0.0609, 0.6307], ["Cl", "4b", 0.25, 0.1617, 0.9383], ["Cl", "4b", 0.25, 0.468, 0.3353], ["Cl", "8c", 0.0736, 0.1346, 0.1965], ["Cl", "8c", 0.0999, 0.3507, 0.8757], ["Cl", "8c", 0.1008, 0.2475, 0.5676]], "relaxed_in": "r²SCAN+rVV10", "starting_structure": "a calculated one from the Materials Project"}, "ground_state": {"method": "r²SCAN+rVV10", "program": "dft", "energy_above_hull_meV_per_atom": 57, "band_gap_eV": 1.32, "band_gap_with_spin_orbit_eV": 1.27, "magnetic_order": "none"}, "run_times": {"this_property": ["HSE06 single point with band energies (36 atoms, 4 k-points, bands at 4 k-points): 39 s on 32 vCPUs (AMD EPYC).", "HSE06 single point (36 atoms, 4 k-points): 18 s on 32 vCPUs (AMD EPYC).", "HSE06+SOC single point (36 atoms, 4 k-points): 90 s on 32 vCPUs (AMD EPYC).", "Together these used 78 vCPU-minutes."]}}